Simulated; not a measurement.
{"formula": "Zn3Al2Te6", "space_group": "R3", "property": "Seebeck coefficient against doping and temperature", "of": {"carriers": "holes"}, "method": {"name": "Boltzmann equation at a constant relaxation time, on HSE06's bands with spin–orbit coupling, as our own script fitted them to its levels and r²SCAN's", "program": "The DFT code and BoltzTraP2 26.3.1", "known_error": "In our only tests with gaps over 1 eV in r²SCAN, on three oxides and TiCoSb, whose gaps reach 2.2 eV, it fell short of all 14 measured coefficients, typically by a third."}, "notes": ["BoltzTraP2 interpolated the bands from 416 k-points that symmetry leaves distinct, and misses further points near the edges by about 4 meV.", "Each mass is that of one parabolic band with as many holes and the same conductivity or Seebeck coefficient.", "The values without an axis are for grains of all orientations side by side.", "While one sign of carrier conducts, the coefficient depends on how the relaxation time changes with energy, and not on its length. The second set of values has scattering in proportion to the density of states, which in doped crystals missed measurements by more, nearly always falling short, and sometimes had the wrong sign.", "The highest power factor is sought among the dopings of 10¹⁷ to 10²¹ per cm³ that give the coefficient the carriers' own sign, and leave the Fermi level within 0.5 eV of the gap.", "Doping only moves the Fermi level in the static crystal's bands, which is crude at 10²¹ per cm³. Phonon drag and polarons are left out, and whether the crystal can be so doped or so heated isn't calculated.", "The remaining notes are on the crystal's structure and ground state.", "The gap in r²SCAN+rVV10 is typically 20 to 30% too narrow, by our tests.", "With spin–orbit coupling a gap in r²SCAN+rVV10 is usually too narrow, so it needn't be nearer the real one than the gap without."], "structure": {"cell": {"a": 7.369, "c": 20.896}, "sites": [["Zn", "9b", 0.0055, 0.3155, 0], ["Al", "3a", 0, 0, 0.1639], ["Al", "3a", 0, 0, 0.4994], ["Te", "3a", 0, 0, 0.2908], ["Te", "3a", 0, 0, 0.6264], ["Te", "3a", 0, 0, 0.9464], ["Te", "9b", 0.0126, 0.3449, 0.4595]], "relaxed_in": "r²SCAN+rVV10", "starting_structure": "a calculated one, made by putting other elements into a structure from the Materials Project or the Crystallography Open Database and relaxing it with the learned potential PET-OMat"}, "values": {"net_doping_per_cm3": [1e+18, 1e+19, 1e+20, 1e+21], "seebeck_coefficient_microvolt_per_K": {"300 K": [512, 316, 134, 32], "600 K": [597, 399, 207, 62], "900 K": [646, 448, 253, 88]}, "seebeck_coefficient_with_scattering_by_density_of_states_microvolt_per_K": {"300 K": [466, 272, 103, 11], "600 K": [551, 354, 165, 24], "900 K": [597, 399, 205, 41]}, "seebeck_coefficient_by_axis_microvolt_per_K": {"a": {"300 K": [523, 326, 140, 33], "600 K": [604, 406, 213, 63], "900 K": [652, 453, 258, 88]}, "c": {"300 K": [502, 306, 128, 31], "600 K": [588, 391, 200, 61], "900 K": [640, 442, 248, 88]}}, "conductivity_over_relaxation_time_1e18_per_ohm_m_s": {"300 K": [0.035, 0.35, 3.6, 32], "600 K": [0.036, 0.36, 3.6, 31], "900 K": [0.035, 0.34, 3.4, 29]}, "conductivity_over_relaxation_time_by_axis_1e18_per_ohm_m_s": {"a": {"300 K": [0.026, 0.27, 2.9, 28], "600 K": [0.029, 0.29, 2.9, 27], "900 K": [0.028, 0.28, 2.9, 25]}, "c": {"300 K": [0.053, 0.53, 5.1, 41], "600 K": [0.05, 0.5, 4.9, 39], "900 K": [0.047, 0.46, 4.5, 38]}}, "fermi_level_below_the_valence_band_top_eV": {"300 K": [-0.09, -0.03, 0.06, 0.31], "600 K": [-0.23, -0.11, 0.03, 0.3], "900 K": [-0.39, -0.21, -0.02, 0.28]}, "conductivity_mass_in_electron_masses": {"300 K": [0.8, 0.79, 0.77, 0.87], "600 K": [0.79, 0.79, 0.79, 0.9], "900 K": [0.82, 0.82, 0.82, 0.96]}, "seebeck_mass_in_electron_masses": {"300 K": [1.2, 1.2, 1.1, 1.1], "600 K": [1.1, 1.1, 1.1, 1.1], "900 K": [1.1, 1.1, 1.1, 1.0]}, "highest_power_factor_over_relaxation_time_1e10_W_per_m_K2_s": {"300 K": 6.6, "600 K": 17, "900 K": 28}, "doping_at_that_power_factor_per_cm3": {"300 K": 9e+19, "600 K": 2e+20, "900 K": 4e+20}, "seebeck_coefficient_at_that_power_factor_microvolt_per_K": {"300 K": 140, "600 K": 146, "900 K": 152}, "gap_of_these_bands_eV": 2.24}, "ground_state": {"method": "r²SCAN+rVV10", "program": "dft", "energy_above_hull_meV_per_atom": 19, "magnetic_order": "none"}, "notes_on_the_results": {"notes": ["The bands are r²SCAN's, corrected by a fit to HSE06's own levels at 58 k-points. Near the edges the fit misses a point that is left out of it by about 9 meV, on average.", "The bands have a gap of 2.24 eV, against a gap of 1.91 eV in r²SCAN with spin–orbit coupling.", "Within 0.3 eV of their top, the valence bands have maxima at Γ (one valley, shared by 2 bands)."]}, "run_times": {"this_property": ["r²SCAN single point, 2 runs (11 atoms): 10 s (3×3×3 k-mesh) and 20 s (5×5×5 k-mesh) on 4 vCPUs (AMD EPYC).", "r²SCAN single point with band energies, 3 runs (11 atoms, 3×3×3 k-mesh): from 16 s (bands at 18 k-points) to 32 s (bands at 50 k-points) on 4 vCPUs (AMD EPYC), summing to 64 s.", "r²SCAN+SOC single point with band energies, 9 runs (11 atoms, 3×3×3 k-mesh): from 9 s (bands at 4 k-points) to 55 s (bands at 85 k-points) on 16 vCPUs, summing to 4.5 min.", "Gaussian-process model of a hybrid's correction to the bands, 5 runs: 2 to 4 s each on 4 vCPUs (AMD EPYC), summing to 17 s.", "HSE06+SOC single point with band energies, 5 runs (11 atoms, 16 k-points, light settings): from 92 s (bands at 9 k-points) to 6.5 min (bands at 12 k-points) on 32 vCPUs, summing to 19 min.", "BoltzTraP2, band interpolation and Boltzmann transport (11 atoms, 18 bands, 416 irreducible k-points): 22 s on 4 vCPUs (AMD EPYC).", "BoltzTraP2, band interpolation and search for valleys (11 atoms, 18 bands, 416 irreducible k-points): 15 s on 4 vCPUs (AMD EPYC).", "Together these used 11 vCPU-hours."]}}